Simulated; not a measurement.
{"formula": "Al3RhS6", "space_group": "R-3", "property": "band gap under pressure", "method": {"name": "r²SCAN, from cells of slightly less and more volume with the shape and atoms relaxed, at 0 K", "program": "dft", "known_error": "In our tests of r²SCAN on nine mostly stiff crystals without moments, the gap's dE/d ln V was on average 1.0 eV from the measured one and its dE/dP 7 meV per GPa, though a soft crystal's error per GPa can be many times that."}, "notes": ["The remaining notes are on the crystal's structure and ground state.", "The gap in r²SCAN is typically 20 to 30% too narrow, by our tests."], "caution": "Some of these results are doubtful; see the notes after them.", "structure": {"cell": {"a": 6.007, "c": 16.823}, "sites": [["Al", "3a", 0, 0, 0], ["Al", "6c", 0, 0, 0.3194], ["Rh", "3b", 0, 0, 0.5], ["S", "18f", 0.0122, 0.3204, 0.5883]], "relaxed_in": "r²SCAN", "starting_structure": "a calculated one from the Alexandria database"}, "values": {"gap_slope_with_pressure_meV_per_GPa": 9.6, "gap_slope_with_log_volume_eV": -0.83, "least_direct_gap_slope_with_log_volume_eV": -0.77, "hydrostatic_bulk_modulus_GPa": 86.8}, "ground_state": {"method": "r²SCAN", "program": "dft", "energy_above_hull_meV_per_atom": 81, "band_gap_eV": 1.27, "magnetic_order": "none"}, "notes_on_the_results": {"notes": ["With 2% less and more volume (steps of 0.02 in ln V), and the shape and atoms relaxed, the pressure changes by +1.80 and −1.67 GPa, which is a bulk modulus of 86.8 GPa. Each 1% of volume changes a by 0.29% and c by 0.42%.", "The r²SCAN gap changes by +16 meV when squeezed and by −17 meV when stretched, so dE/d ln V is −0.83 eV and dE/dP is 9.6 meV per GPa.", "The least direct gap changes by +15 meV when squeezed and by −16 meV when stretched, so its dE/d ln V is −0.77 eV and its dE/dP is 8.8 meV per GPa.", "A slope of under 1 eV in the volume is within the method's error, so even its sign is unsure."]}, "run_times": {"this_property": ["r²SCAN relaxation in a fixed cell, 5 runs (10 atoms, 6×6×6 k-mesh): from 7 s (2 steps) to 11 s (4 steps) on 16 vCPUs (AMD EPYC), summing to 42 s.", "r²SCAN single point with band energies, 3 runs (10 atoms, 4×4×4 k-mesh, bands at 38 k-points): 7 to 8 s each on 4 vCPUs (AMD EPYC), summing to 23 s.", "Together these used 13 vCPU-minutes."]}}